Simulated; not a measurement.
{"material": "I4/mcm Mo₅Si₃(101) on P4/mbm Nb₃B₂(100)", "family": "joints between two conductors", "design": {"substrate": "Nb3B2", "film": "Mo5Si3", "fit": 1}, "method": "One abrupt interface between two stoichiometric slabs in vacuum, at 0 K, with the film strained to the substrate. Indices are on the axes of each space group's standard setting. Each crystal was relaxed beforehand in r²SCAN+rVV10 in VASP. The learned potential PET-MAD ranked its faces and endings, and with D3 chose the arrangement, and but for magnetic metals and some other magnets set the film's thinning and inner displacements and each slab's far face, which DFT holds as they are. r²SCAN+rVV10 in our DFT code (PAW, 480 eV, dipole correction) relaxed up to 6 Å on each side of the interface, and the same atoms of each slab alone, for up to three pairs of endings. The values are those of the pair with the highest work of separation less the cost of its two cuts, which is the potential's less what the bare slabs gain in DFT.", "check_against_measurements": {"summary": "The works were compared with published values for 30 pairs. The 6 pairs of solid elements, whose values rest on estimated surface energies, were 0.27 J/m² off (root mean square), but the 24 of a metal on a carbide, nitride or boride, mostly measured as liquid drops and then raised by 28% (the median by which the solid metals' calculated surface energies exceed their liquids' measured surface tensions), were 1.3 J/m² too high on average, and their differences hardly beat predicting none (1.15 against 1.26 J/m²). The work functions of 41 faces, nearly all of elements, were 0.31 eV off, and 0.11 eV too low on average. Works between other compounds, and the distance, are unchecked. About a fifth of the library was added after this comparison: most of its magnets, ordered alloys and semimetals, every crystal of over 24 atoms, and those with Pr, Nd or a noble gas.", "properties": {"work of separation": {"bar": "missed, with an error in a change of 1.18 J/m², against a bar of 0.45 and 1.44 for predicting no change", "least_change_taken_as_resolved": "1.45 J/m²"}, "contact potential": {"bar": "missed, with an error in a change of 0.41 eV, against a bar of 0.30 and 0.82 for predicting no change", "least_change_taken_as_resolved": "0.45 eV"}}}, "warnings": ["Nothing tests how far the two crystals would react in time, or whether this interface could be grown. Other faces, endings or oxygen contents can give very different values."], "caution": "Some of these results are doubtful; see the notes after them.", "substrate": {"formula": "Nb3B2", "space_group": "P4/mbm", "lattice_lengths_A": [6.195, 6.195, 3.289], "face": "(100)", "cells_in_the_ending": 1, "outer_planes_before_relaxing": "Nb, B at 0.7 Å, Nb at 1.1 Å, Nb at 2.0 Å", "on_the_relaxed_bare_face": "each element's outermost atom lies at a depth of 0.0 Å for Nb and 0.8 Å for B", "bare_work_function_eV": 3.49}, "film": {"formula": "Mo5Si3", "space_group": "I4/mcm", "lattice_lengths_A": [9.634, 9.634, 4.892], "face": "(101)", "cells_in_the_ending": 1, "outer_planes_before_relaxing": "Mo, Mo at 0.7 Å, MoSi at 1.2 Å, Mo₂Si at 1.5 Å", "on_the_relaxed_bare_face": "each element's outermost atom lies at a depth of 0.0 Å for Mo and 0.6 Å for Si", "note": "The lattice lengths are the unstrained crystal's, and the bare levels the strained film's.", "bare_work_function_eV": 4.22}, "fit": "2 cells of Mo₅Si₃(101) on 5 of Nb₃B₂(100), with [1-1-1] along [01-1], in 101.9 Å² and 196 atoms; the film is strained by +2.8% and −4.8% in the plane and +1.2% along its normal", "values": {"work_of_separation_J_per_m2": 5.06, "shortest_distance_across_A": 2.02, "contact_potential_eV": 0.72}, "standard_errors": {"work_of_separation_J_per_m2": 0.4, "contact_potential_eV": 0.37, "shortest_distance_across_A": 0.06}, "definitions": {"work_of_separation_J_per_m2": "The energy to part the interface into two relaxed slabs, with the film still strained.", "shortest_distance_across_A": "The shortest distance between an atom of the substrate and one of the film.", "contact_potential_eV": "The film's work function less the substrate's, on the bare faces that join.", "standard_errors": "Rough allowances for tied endings, a field in a slab, charge in r²SCAN's bands or a semimetal's gap on the k-mesh. They aren't statistical, and leave out the method's own error."}, "search": ["the learned potential PET-MAD, with D3's dispersion, relaxed 126 placings of 9 pairs of endings, and has a work of separation of 4.96 J/m² for this one", "Nb₃B₂ ends, before relaxing and in one cell of its face, in Nb, B at 0.7 Å, Nb at 1.1 Å, Nb at 2.0 Å", "Mo₅Si₃ ends, before relaxing and in one cell of its face, in Mo, Mo at 0.7 Å, MoSi at 1.2 Å, Mo₂Si at 1.5 Å"], "other_endings": ["in the same DFT with Nb₃B₂ ending in Nb, B at 0.5 Å, Nb at 1.1 Å, B at 1.8 Å and Mo₅Si₃ ending in Mo, MoSi at 0.5 Å, Mo₂Si at 0.8 Å, Si at 1.1 Å, which ranks 0.38 J/m² behind: contact potential +0.52 eV and work of separation 4.26 J/m², with a bare work function of 3.97 eV for Nb₃B₂, a bare work function of 4.49 eV for Mo₅Si₃ and Si–B nearest across (its joined cell's furthest atom, of Mo, moved 1.12 Å)", "in the same DFT with Nb₃B₂ ending in B, Nb at 0.5 Å, Nb at 1.3 Å, B at 1.8 Å and Mo₅Si₃ ending in Mo, MoSi at 0.5 Å, Mo₂Si at 0.8 Å, Si at 1.1 Å, which ranks 0.61 J/m² behind: contact potential −0.03 eV and work of separation 4.37 J/m², with a bare work function of 4.51 eV for Nb₃B₂, a bare work function of 4.49 eV for Mo₅Si₃ and Si–B nearest across (its joined cell's furthest atom, of Mo, moved 0.74 Å)", "another pair of endings ties with the first, in this ranking or in the potential's alone, so its values could have come first"], "bonding": "shortest distance across 2.02 Å (Si–B, the film's atom first); contacts within 1.17 times their covalent radii and 0.7 Å of both atoms' shortest: Si–B 2.0 per nm² at 2.02–2.26 Å, Mo–B 8.8 per nm² at 2.23–2.55 Å, Si–Nb 8.8 per nm² at 2.46–3.06 Å, Mo–Nb 20.6 per nm² at 2.57–3.46 Å", "structure": {"cell_A": [[3.289, 6.195, 0.0], [-13.156, 6.195, 0.0], [0.0, 0.0, 38.4]], "symbols": "B Nb Nb B Nb B Nb Nb B Nb B Nb Nb B Nb B Nb Nb B Nb B Nb Nb B Nb B Nb Nb B Nb B Nb Nb B Nb B Nb Nb B Nb B Nb Nb B Nb B Nb Nb B Nb B Nb Nb B Nb B Nb Nb B Nb B Nb Nb B Nb B Nb Nb B Nb B Nb Nb B Nb B Nb Nb B Nb B Nb Nb B Nb B Nb Nb B Nb B Nb Nb B Nb B Nb Nb B Nb Si Mo Mo Si Mo Si Mo Mo Si Mo Mo Si Mo Si Mo Mo Si Mo Mo Si Mo Si Mo Mo Si Mo Mo Si Mo Si Mo Mo Si Mo Mo Si Mo Si Mo Mo Si Mo Mo Si Mo Si Mo Mo Si Mo Mo Si Mo Si Mo Mo Si Mo Mo Si Mo Si Mo Mo Si Mo Mo Si Mo Si Mo Mo Si Mo Mo Si Mo Si Mo Mo Si Mo Mo Si Mo Si Mo Mo Si Mo Mo Si Mo Si Mo Mo", "substrate_atoms": 100, "positions_from_the_learned_potential_A": [[-9.87, 8.7, 6.8], [-8.23, 10.3, 7.04], [-8.22, 7.26, 7.8], [-9.87, 11.7, 8.33], [-9.87, 9.28, 9.0], [-9.87, 6.84, 9.58], [-8.22, 11.3, 10.08], [-8.22, 8.16, 10.94], [-9.87, 9.95, 11.42], [-9.87, 6.2, 12.04], [-9.87, 8.64, 12.7], [-8.23, 10.39, 13.15], [-8.23, 7.28, 14.03], [-9.87, 11.75, 14.48], [-9.87, 9.29, 15.15], [-9.88, 6.84, 15.77], [-8.24, 11.28, 16.22], [-8.28, 8.2, 17.08], [-9.85, 10.04, 17.56], [-9.83, 6.07, 18.2], [-6.58, 8.7, 6.8], [-8.23, 4.11, 7.04], [-4.94, 7.26, 7.8], [-9.87, 5.5, 8.33], [-6.58, 9.28, 9.0], [-6.58, 6.84, 9.58], [-8.22, 5.1, 10.08], [-4.93, 8.16, 10.94], [-6.58, 9.95, 11.42], [-6.58, 6.2, 12.04], [-6.58, 8.64, 12.7], [-8.23, 4.19, 13.16], [-4.94, 7.29, 14.03], [-9.88, 5.53, 14.47], [-6.6, 9.26, 15.16], [-6.6, 6.83, 15.8], [-8.25, 5.04, 16.2], [-4.97, 8.12, 17.1], [-6.68, 9.9, 17.56], [-6.63, 5.91, 18.25], [-3.29, 8.7, 6.8], [-4.94, 4.11, 7.04], [-1.65, 7.26, 7.8], [-6.58, 5.5, 8.33], [-3.29, 9.28, 9.0], [-3.29, 6.84, 9.58], [-4.93, 5.1, 10.08], [-1.64, 8.16, 10.94], [-6.58, 3.76, 11.42], [-3.29, 6.2, 12.04], [-3.29, 8.64, 12.7], [-4.93, 4.2, 13.15], [-1.64, 7.31, 14.02], [-6.59, 5.53, 14.48], [-3.3, 9.27, 15.15], [-3.29, 6.86, 15.79], [-4.91, 5.09, 16.2], [-1.63, 8.23, 17.1], [-6.54, 3.72, 17.53], [-3.27, 6.21, 18.25], [-0.01, 2.5, 6.8], [1.64, 4.11, 7.04], [-11.51, 7.26, 7.8], [-0.0, 5.5, 8.33], [0.0, 3.09, 9.0], [-0.0, 0.64, 9.58], [1.64, 5.1, 10.08], [-11.51, 8.16, 10.94], [0.0, 3.76, 11.42], [0.0, 0.0, 12.04], [0.0, 2.44, 12.7], [1.65, 4.2, 13.16], [-11.51, 7.3, 14.03], [0.01, 5.56, 14.47], [0.02, 3.11, 15.15], [0.01, 0.68, 15.81], [1.67, 5.12, 16.23], [-11.52, 8.21, 17.12], [0.09, 3.85, 17.55], [-9.88, 12.35, 18.33], [-3.29, 2.5, 6.8], [-1.65, 4.11, 7.04], [-1.65, 1.06, 7.8], [-3.29, 5.5, 8.33], [-3.29, 3.09, 9.0], [-0.0, 6.84, 9.58], [-1.64, 5.1, 10.08], [-1.64, 1.97, 10.94], [-3.29, 3.76, 11.42], [-0.0, 6.2, 12.04], [-3.29, 2.44, 12.7], [-1.64, 4.2, 13.15], [-1.63, 1.12, 14.02], [-3.29, 5.55, 14.46], [-3.27, 3.11, 15.14], [0.01, 6.89, 15.76], [-1.63, 5.12, 16.18], [-1.61, 2.04, 17.09], [-3.24, 3.84, 17.49], [0.05, 6.26, 18.14], [-2.14, 3.88, 31.6], [-3.57, 6.02, 31.24], [0.1, 2.84, 31.33], [-1.54, 7.46, 31.41], [-2.31, 1.41, 31.03], [1.5, 5.07, 30.96], [-4.38, 3.62, 30.46], [-0.83, 5.34, 29.96], [-6.73, 4.01, 29.68], [-3.04, 7.73, 29.23], [-5.52, 6.22, 29.16], [-0.57, 7.72, 29.11], [-1.8, 2.98, 29.0], [-3.07, 5.21, 28.79], [1.32, 6.03, 28.38], [-4.65, 3.6, 27.72], [-0.26, 4.41, 27.3], [-1.56, 6.61, 27.05], [-4.47, 6.49, 26.94], [-2.82, 1.86, 26.94], [-0.3, 1.86, 26.82], [-3.22, 8.65, 26.58], [-2.47, 4.29, 26.18], [1.09, 5.93, 25.53], [-4.73, 4.67, 25.13], [-4.35, 2.18, 24.87], [-3.47, 6.82, 24.75], [-1.83, 2.16, 24.75], [0.19, 3.58, 24.62], [-1.12, 5.81, 24.38], [-6.57, 3.55, 24.01], [-2.69, 4.15, 23.33], [1.67, 4.95, 22.9], [0.39, 7.21, 22.72], [-2.45, 7.16, 22.51], [-0.76, 2.4, 22.49], [-4.88, 5.59, 22.59], [-4.48, 3.09, 21.94], [-0.67, 4.8, 21.81], [-6.81, 3.55, 21.12], [-3.03, 5.28, 20.86], [-2.36, 2.5, 20.55], [-1.44, 7.29, 20.18], [-0.07, 2.41, 19.31], [-4.44, 7.59, 20.3], [0.9, 6.13, 20.45], [-4.67, 4.01, 19.24], [-1.5, 4.39, 19.07], [-8.72, 6.98, 31.6], [-10.15, 9.12, 31.24], [-6.48, 5.94, 31.33], [-8.12, 10.56, 31.41], [-8.89, 4.5, 31.03], [-5.08, 8.17, 30.96], [-10.96, 6.72, 30.46], [-7.41, 8.44, 29.96], [-0.15, 0.92, 29.68], [-9.62, 10.83, 29.23], [1.06, 3.13, 29.16], [-7.14, 10.82, 29.11], [-8.38, 6.08, 29.0], [-9.65, 8.31, 28.79], [-5.26, 9.13, 28.38], [-11.22, 6.69, 27.72], [-6.83, 7.5, 27.3], [-8.13, 9.71, 27.05], [-11.05, 9.59, 26.94], [-9.4, 4.96, 26.94], [-6.88, 4.96, 26.82], [-9.8, 11.75, 26.58], [-9.04, 7.39, 26.18], [-5.48, 9.03, 25.53], [-11.31, 7.76, 25.13], [-10.92, 5.27, 24.87], [-10.04, 9.92, 24.75], [-8.41, 5.26, 24.75], [-6.39, 6.73, 24.69], [-7.71, 8.98, 24.39], [0.0, 0.41, 24.01], [-9.29, 7.32, 23.38], [-4.79, 8.14, 22.92], [-6.12, 10.33, 22.7], [-9.09, 10.27, 22.42], [-7.39, 5.59, 22.63], [-11.41, 8.61, 22.41], [-10.95, 6.02, 22.1], [-7.06, 8.02, 22.02], [-0.11, 0.25, 21.25], [-9.25, 8.55, 20.66], [-8.76, 5.96, 20.59], [-8.25, 10.49, 19.28], [-6.21, 5.96, 20.62], [1.79, 4.07, 19.35], [-5.04, 10.09, 18.94], [-11.21, 7.33, 19.96], [-6.97, 8.25, 19.4]], "relaxed_positions_A": [[-9.87, 8.7, 6.8], [-8.23, 10.3, 7.04], [-8.22, 7.26, 7.8], [-9.87, 11.7, 8.33], [-9.87, 9.28, 9.0], [-9.87, 6.84, 9.58], [-8.22, 11.3, 10.08], [-8.22, 8.16, 10.94], [-9.87, 9.95, 11.42], [-9.87, 6.2, 12.04], [-9.87, 8.64, 12.7], [-8.22, 10.4, 13.16], [-8.22, 7.3, 14.05], [-9.86, 11.74, 14.5], [-9.87, 9.28, 15.18], [-9.87, 6.87, 15.83], [-8.25, 11.31, 16.24], [-8.23, 8.23, 17.15], [-9.9, 10.09, 17.56], [-9.87, 6.1, 18.25], [-6.58, 8.7, 6.8], [-8.23, 4.11, 7.04], [-4.94, 7.26, 7.8], [-9.87, 5.5, 8.33], [-6.58, 9.28, 9.0], [-6.58, 6.84, 9.58], [-8.22, 5.1, 10.08], [-4.93, 8.16, 10.94], [-6.58, 9.95, 11.42], [-6.58, 6.2, 12.04], [-6.58, 8.64, 12.7], [-8.22, 4.2, 13.16], [-4.93, 7.3, 14.04], [-9.87, 5.54, 14.5], [-6.58, 9.28, 15.17], [-6.57, 6.88, 15.85], [-8.21, 5.12, 16.22], [-4.92, 8.17, 17.16], [-6.63, 9.97, 17.54], [-6.62, 6.27, 18.37], [-3.29, 8.7, 6.8], [-4.94, 4.11, 7.04], [-1.65, 7.26, 7.8], [-6.58, 5.5, 8.33], [-3.29, 9.28, 9.0], [-3.29, 6.84, 9.58], [-4.93, 5.1, 10.08], [-1.64, 8.16, 10.94], [-6.58, 3.76, 11.42], [-3.29, 6.2, 12.04], [-3.29, 8.64, 12.7], [-4.93, 4.2, 13.16], [-1.64, 7.3, 14.02], [-6.57, 5.55, 14.5], [-3.28, 9.28, 15.15], [-3.29, 6.86, 15.81], [-4.92, 5.12, 16.24], [-1.64, 8.19, 17.1], [-6.47, 3.85, 17.46], [-3.28, 6.1, 18.28], [-0.01, 2.5, 6.8], [1.64, 4.11, 7.04], [-11.51, 7.26, 7.8], [-0.0, 5.5, 8.33], [0.0, 3.09, 9.0], [-0.0, 0.64, 9.58], [1.64, 5.1, 10.08], [-11.51, 8.16, 10.94], [0.0, 3.76, 11.42], [0.0, 0.0, 12.04], [0.0, 2.44, 12.7], [1.65, 4.2, 13.16], [-11.51, 7.3, 14.05], [0.01, 5.54, 14.47], [0.02, 3.08, 15.15], [0.0, 0.67, 15.83], [1.65, 5.13, 16.22], [-11.53, 8.18, 17.16], [0.06, 3.85, 17.47], [-9.96, 12.43, 18.39], [-3.29, 2.5, 6.8], [-1.65, 4.11, 7.04], [-1.65, 1.06, 7.8], [-3.29, 5.5, 8.33], [-3.29, 3.09, 9.0], [-0.0, 6.84, 9.58], [-1.64, 5.1, 10.08], [-1.64, 1.97, 10.94], [-3.29, 3.76, 11.42], [0.0, 6.2, 12.04], [-3.29, 2.44, 12.7], [-1.64, 4.2, 13.15], [-1.64, 1.11, 14.02], [-3.29, 5.54, 14.48], [-3.28, 3.08, 15.14], [0.01, 6.87, 15.76], [-1.64, 5.11, 16.18], [-1.62, 2.02, 17.09], [-3.25, 3.81, 17.49], [0.0, 6.23, 18.14], [-2.38, 3.29, 31.6], [-3.81, 5.43, 31.24], [-0.14, 2.25, 31.33], [-1.78, 6.87, 31.41], [-2.55, 0.82, 31.03], [1.26, 4.48, 30.96], [-4.62, 3.03, 30.46], [-1.07, 4.75, 29.96], [-6.97, 3.42, 29.68], [-3.28, 7.14, 29.23], [-5.75, 5.63, 29.16], [-0.8, 7.13, 29.11], [-2.04, 2.39, 29.0], [-3.3, 4.62, 28.79], [1.09, 5.44, 28.38], [-4.88, 3.01, 27.72], [-0.49, 3.82, 27.3], [-1.79, 6.02, 27.05], [-4.71, 5.9, 26.94], [-3.05, 1.27, 26.94], [-0.53, 1.27, 26.82], [-3.46, 8.06, 26.58], [-2.7, 3.7, 26.18], [0.86, 5.34, 25.52], [-4.97, 4.08, 25.13], [-4.58, 1.59, 24.87], [-3.7, 6.23, 24.75], [-2.07, 1.57, 24.75], [-0.08, 3.03, 24.7], [-1.36, 5.24, 24.38], [-6.8, 2.93, 24.05], [-2.93, 3.58, 23.32], [1.58, 4.41, 22.85], [0.2, 6.63, 22.74], [-2.68, 6.59, 22.54], [-1.09, 1.87, 22.51], [-5.11, 4.93, 22.55], [-4.7, 2.5, 22.0], [-0.78, 4.25, 21.88], [-7.09, 2.81, 21.16], [-3.12, 4.76, 20.85], [-2.54, 2.12, 20.43], [-1.63, 6.94, 20.21], [-0.02, 2.25, 20.08], [-4.72, 6.8, 20.43], [0.63, 5.75, 20.47], [-4.86, 3.81, 19.21], [-1.48, 4.15, 19.06], [-8.95, 6.39, 31.6], [-10.39, 8.53, 31.24], [-6.72, 5.35, 31.33], [-8.36, 9.96, 31.41], [-9.13, 3.91, 31.03], [-5.32, 7.58, 30.96], [-11.19, 6.13, 30.46], [-7.65, 7.85, 29.96], [-0.39, 0.32, 29.68], [-9.86, 10.24, 29.23], [0.83, 2.54, 29.16], [-7.38, 10.23, 29.11], [-8.61, 5.49, 29.0], [-9.88, 7.72, 28.79], [-5.49, 8.54, 28.38], [-11.46, 6.1, 27.72], [-7.07, 6.91, 27.3], [-8.37, 9.12, 27.05], [-11.28, 9.0, 26.94], [-9.63, 4.37, 26.94], [-7.11, 4.37, 26.82], [-10.03, 11.16, 26.58], [-9.28, 6.8, 26.18], [-5.72, 8.44, 25.52], [-11.55, 7.17, 25.13], [-11.16, 4.68, 24.87], [-10.28, 9.33, 24.75], [-8.64, 4.67, 24.75], [-6.65, 6.16, 24.69], [-7.98, 8.37, 24.23], [-0.2, -0.18, 24.0], [-9.55, 6.69, 23.3], [-5.07, 7.52, 22.96], [-6.38, 9.71, 22.71], [-9.33, 9.42, 21.92], [-7.6, 4.92, 22.67], [-11.79, 8.14, 22.53], [-11.29, 5.36, 22.08], [-7.27, 7.26, 21.79], [-0.34, -0.18, 21.23], [-8.75, 7.93, 19.81], [-9.01, 5.29, 20.71], [-8.42, 10.56, 19.26], [-6.52, 5.11, 20.56], [1.68, 3.97, 19.24], [-4.73, 10.29, 18.72], [-11.04, 7.2, 20.32], [-6.49, 8.96, 19.75]], "largest_force_eV_per_A": 0.061}, "notes_on_the_results": {"warnings": ["The joined cell has rearranged, moving an atom of Si in Mo₅Si₃ by 2.1 Å, and another search could end elsewhere."]}, "run_times": ["structure search with the learned potential PET-MAD and D3 (196 atoms): 978 s on 16 vCPUs (AMD EPYC).", "r²SCAN+rVV10 relaxation of a slab in our DFT code, 8 runs (96 to 196 atoms): 82 to 1,517 s each on 16 vCPUs (AMD EPYC, Intel Xeon).", "r²SCAN+rVV10 single point of a slab in our DFT code, 3 runs (196 atoms): 167 to 200 s each on 60 vCPUs (Intel Xeon).", "r²SCAN+rVV10 single point of a slab in our DFT code, 5 runs (96 to 100 atoms): 55 to 127 s each on 16 vCPUs (AMD EPYC, Intel Xeon)."]}